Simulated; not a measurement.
{"formula": "Zr4NbAu3", "space_group": "P4/mmm", "property": "relaxed structure and formation energy", "method": {"name": "r²SCAN", "program": "our DFT code", "known_error": "On alloys and other crystals with few anions or none in our tests, it missed measured formation enthalpies by 0.05 eV per atom and volumes by 1.5% on average. Its competing phases and elements may have used any of our builds. Put on one zero, their energies agreed within 0.13 meV per atom in nine of ten, but about one magnetic run in fifty ended in another state."}, "notes": ["A learned potential took the relaxation's first steps, and DFT finished it. No distortion of lower symmetry was looked for, except any that an order of spins or orbitals brings, so the crystal may be unstable against one.", "The values with spin–orbit coupling rest on a further run, with no atom moved and the spins started along c. All the others leave it out. In our tests on six compounds, our DFT code and VASP differed by 0.01 eV per atom on average in the coupling's effect on the formation energy.", "The hull is built from a list of measured and predicted phases of these elements, in the same method. Most of those were relaxed by a learned potential and then loosely by DFT, which in a few left the potential's cell as it was.", "In our tests the cohesive energies of 22 transition metals missed by 0.4 eV per atom on average, and a compound carries its elements' errors in proportion.", "The states at the Fermi level are averaged over about 0.1 eV.", "A label such as Zr1 counts that element's sites, in the structure's order.", "The formation energy is relative to ω-Zr (lower in r²SCAN than its usual form), bcc Nb and fcc Au.", "Our list of phases has no other structure of this formula, so none was compared.", "r²SCAN can give a metal moments that are too large, or that the real one lacks, and can choose the wrong order."], "caution": "Some of these results are doubtful; see the notes after them.", "values": {"formation_energy_eV_per_atom": -0.392, "energy_above_hull_meV_per_atom": 77, "cohesive_energy_eV_per_atom": 5.33, "band_gap_eV": 0.0, "states_at_fermi_level_per_eV_per_atom": 0.95, "unenhanced_sommerfeld_coefficient_mJ_per_K2_per_mol_of_atoms": 2.24, "density_g_per_cm3": 10.87, "volume_Å3_per_atom": 20.03, "magnetic_order": "antiferromagnetic", "kind_of_order_is_decided_in_this_method": false, "net_moment_μB_per_formula_unit": 0.0, "formation_energy_with_spin_orbit_eV_per_atom": -0.418, "band_gap_with_spin_orbit_eV": 0.0, "states_at_fermi_level_with_spin_orbit_per_eV_per_atom": 0.92, "dimensions_of_bonding": 3, "is_polar": false, "nearest_neighbours_Å": {"Zr–Nb": 2.93, "Zr–Au": 2.94}, "neighbours": {"Zr1": "4 Nb at 2.93 Å, 4 Au at 2.94 Å and 6 Zr (4 at 3.36, 1 at 3.42 and 1 at 3.58 Å)", "Zr2": "8 Au (4 at 2.98 and 4 at 3.01 Å) and 6 Zr (4 at 3.36 and 2 at 3.58 Å)", "Nb": "8 Zr at 2.93 Å, 4 Nb at 3.36 Å and 2 Au at 3.44 Å", "Au1": "8 Zr at 2.98 Å and 4 Au at 3.36 Å", "Au2": "8 Zr (4 at 2.94 and 4 at 3.01 Å), 4 Au at 3.36 Å and 1 Nb at 3.44 Å"}, "lowest_mixture_of_other_formulas": [{"formula": "ZrAu", "space_group": "P4/nmm", "share_of_atoms": 0.5, "formation_energy_eV_per_atom": -0.599, "structure_is_by_analogy": true}, {"formula": "Zr2Au", "space_group": "I4/mmm", "share_of_atoms": 0.375, "formation_energy_eV_per_atom": -0.452, "structure_is_from": "the Materials Project"}, {"formula": "Nb", "share_of_atoms": 0.125}], "energy_above_that_mixture_meV_per_atom": 77}, "structure": {"cell": {"a": 3.364, "c": 14.156}, "sites": [["Zr", "2g", 0, 0, 0.1209], ["Zr", "2g", 0, 0, 0.3735], ["Nb", "1c", 0.5, 0.5, 0], ["Au", "1d", 0.5, 0.5, 0.5], ["Au", "2h", 0.5, 0.5, 0.2433]], "relaxed_in": "r²SCAN", "before_relaxation": {"source": "a calculated one from the Alexandria database", "space_group": "P4/mmm", "cell": {"a": 3.363, "c": 14.335}, "sites": [["Zr", "2g", 0, 0, 0.1197], ["Zr", "2g", 0, 0, 0.3729], ["Nb", "1c", 0.5, 0.5, 0], ["Au", "1d", 0.5, 0.5, 0.5], ["Au", "2h", 0.5, 0.5, 0.2434]]}}, "notes_on_the_results": {"notes": ["The magnetic order is undecided, since the lowest states are too close to rank with confidence."]}, "run_times": {"relaxation_and_ground_state": ["The learned potential PET-MAD, first guess at the structure, which DFT may not use (8 atoms): 10 s on 4 vCPUs (AMD EPYC).", "Our DFT code, r²SCAN single point, 12 runs: from 9 s (8 atoms, 256 k-points, light settings) to 61 s (8 atoms, 576 k-points, spin-polarised) on 4 vCPUs, summing to 5.2 min.", "Our DFT code, r²SCAN relaxation (8 atoms, 256 k-points, 4 steps): 16 s on 4 vCPUs (Intel Xeon).", "Our DFT code, r²SCAN relaxation, 2 runs (8 atoms, spin-polarised, 6 steps): 18 s (256 k-points) and 31 s (576 k-points) on 16 vCPUs (AMD EPYC).", "Our DFT code, r²SCAN single point, 2 runs (16 atoms, 128 k-points, spin-polarised, light settings): 54 s to 2.0 min each on 4 vCPUs.", "Our DFT code, r²SCAN single point with band energies (8 atoms, 576 k-points, bands at 162 k-points, spin-polarised): 27 s on 16 vCPUs (AMD EPYC).", "Our DFT code, r²SCAN single point with density of states (8 atoms, 144 k-points, 1,152-point k-mesh for the density of states, spin-polarised): 19 s on 16 vCPUs (AMD EPYC).", "Our DFT code, r²SCAN+SOC single point with density of states (8 atoms, 144 k-points, 1,152-point k-mesh for the density of states): 28 s on 16 vCPUs (AMD EPYC).", "Together these used 67 vCPU-minutes."]}}